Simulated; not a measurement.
{"formula": "PuCl4", "space_group": "Cmmm", "property": "Bader charges", "method": {"name": "r²SCAN+rVV10, with Bader's analysis of the density", "program": "our DFT code", "known_error": "In our tests on over 100 crystals, our DFT code's and VASP's mean charges of an element differed by 0.01 e in the median, and by about 0.3 e at most, in perchlorates, where our DFT code's match a calculation with all the electrons."}, "notes": ["Sites are numbered by element in the order of the structure's list, and are given only where an element's atoms differ by 0.05 e or more.", "A Bader charge is not an oxidation state: in a salt it's usually smaller, and in an alloy it also counts how the atoms share the space.", "Our own script averages the atoms' charges, and gives any maximum of the density on a bond between two like atoms of a non-metal or metalloid to those atoms.", "The values leave out spin–orbit coupling.", "The remaining notes are on the crystal's structure and ground state.", "A partly filled 5f shell has several states in r²SCAN, and a calculation can end in one that is up to 0.1 eV per atom above the lowest, with another gap and another ranking of the magnetic orders.", "r²SCAN puts the filled 5f levels of plutonium too high and the empty ones too low, so the real gap may be much wider than r²SCAN's, as it was by 1.5 to 2 eV in our tests of three dioxides.", "r²SCAN+rVV10 can choose the wrong magnetic order, or give one to a crystal that really has none."], "caution": "The crystal's structure or ground state is in some doubt; see the notes after the results.", "structure": {"cell": {"a": 8.68, "b": 7.87, "c": 4.172}, "sites": [["Pu", "2a", 0, 0, 0], ["Cl", "4g", 0.2877, 0, 0], ["Cl", "4j", 0, 0.2142, 0.5]], "relaxed_in": "r²SCAN+rVV10", "starting_structure": "a calculated one from the Open Quantum Materials Database"}, "values": {"mean_charges_e": {"Pu": 2.24, "Cl": -0.56}, "charges_of_unlike_sites_e": {"Cl1": -0.53, "Cl2": -0.59}, "mean_basin_volumes_Å3": {"Pu": 18.4, "Cl": 31.0}}, "ground_state": {"method": "r²SCAN+rVV10", "program": "our DFT code", "energy_above_hull_meV_per_atom": 65, "magnetic_order": "ferromagnetic", "kind_of_order_is_decided_in_this_method": false}, "notes_on_the_results": {"notes": ["The remaining notes are on the crystal's structure and ground state.", "The crystal lies 65 meV per atom above another structure of this formula, one built by analogy with a form of ThCl₄, in space group C2/c.", "The ground state's moments on plutonium are the spins alone, without the orbital moments that spin–orbit coupling brings. The real moments on plutonium, and their order, may be quite different, or they may vanish.", "The magnetic order is undecided, since the lowest states are too close to rank with confidence.", "The gap depends on the order: in r²SCAN+rVV10 and on the same k-points, another state, with opposed spins and no net moment, has a gap that is 0.13 eV wider."]}, "run_times": {"this_property": ["Our DFT code, r²SCAN+rVV10 single point with Bader charges (5 atoms, 512 k-points, spin-polarised): 12 s on 16 vCPUs (AMD EPYC)."]}}